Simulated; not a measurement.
{"series": "Defects on Si's site in 4H-SiC, at a charge of −3, as scatterers of heat", "what_changes": "the guest", "about": "These values are gathered from the members' own records, and the series may have further members that aren't given here. A pair of members is compared in the methods that have both. The methods disagree on it if two put it in opposite orders, each by more than any stated margin, and it's otherwise too close to tell if one is within that margin. Signs are counted likewise. A percentage is null where the mean size is within the margin. Agreement between methods doesn't show that they're right.", "quantities": [{"quantity": "the thermal resistivity that 1e20 defects per cm³ add at 300 K, in m K/kW", "methods_and_checks": ["Each value is from VASP's force constants in that method, our T-matrix for one defect, and phono3py's Boltzmann equation, with our own sum over the three lowest branches. HSE06 and PBEsol take part of their force constants from r²SCAN, so the three aren't independent. Scattering by free carriers is left out, and for dopants that give them the measured added resistivity is typically four times r²SCAN's. For other impurities r²SCAN's is typically off by a factor of 1.6, either way. Both missed our pass mark of 1.5. Defects nearly always lower the conductivity, so the tally of signs says little here."], "members": [{"member": "Li", "note": "It's at 2a (0, 0, 0).", "r²SCAN": 1.35, "HSE06": 1.36, "PBEsol": 1.5}, {"member": "Na", "note": "It's at 2a (0, 0, 0).", "r²SCAN": 2.33, "HSE06": 2.32, "PBEsol": 2.55}], "agreement": {"all methods": {"on_each_member's_sign": {"agree": 2, "disagree": 0}, "on_each_pair's_order": {"agree": 1, "disagree": 0}}, "HSE06 against r²SCAN": {"on_each_member's_sign": {"agree": 2, "disagree": 0}, "on_each_pair's_order": {"agree": 1, "disagree": 0}, "mean_difference": 0.0, "mean_absolute_difference_as_percent_of_the_mean_size": 0.5, "mean_absolute_difference_in_changes_between_members_as_percent_of_their_mean_size": 2.0}, "PBEsol against r²SCAN": {"on_each_member's_sign": {"agree": 2, "disagree": 0}, "on_each_pair's_order": {"agree": 1, "disagree": 0}, "mean_difference": 0.185, "mean_absolute_difference_as_percent_of_the_mean_size": 10.1, "mean_absolute_difference_in_changes_between_members_as_percent_of_their_mean_size": 7.1}}}, {"quantity": "the fall in the conductivity, as a mean over directions, at 300 K with 1e20 defects per cm³, in per cent", "methods_and_checks": ["Each value is from VASP's force constants in that method, our T-matrix for one defect, and phono3py's Boltzmann equation, with our own sum over the three lowest branches. HSE06 and PBEsol take part of their force constants from r²SCAN, so the three aren't independent. Scattering by free carriers is left out, and for dopants that give them the measured added resistivity is typically four times r²SCAN's. For other impurities r²SCAN's is typically off by a factor of 1.6, either way. Both missed our pass mark of 1.5. Defects nearly always lower the conductivity, so the tally of signs says little here."], "members": [{"member": "Li", "note": "It's at 2a (0, 0, 0).", "r²SCAN": 35.8, "HSE06": 38.2, "PBEsol": 38.3}, {"member": "Na", "note": "It's at 2a (0, 0, 0).", "r²SCAN": 49.0, "HSE06": 51.3, "PBEsol": 51.4}], "agreement": {"margin": 1.0, "all methods": {"on_each_member's_sign": {"agree": 2, "disagree": 0}, "on_each_pair's_order": {"agree": 1, "disagree": 0}}, "HSE06 against r²SCAN": {"on_each_member's_sign": {"agree": 2, "disagree": 0}, "on_each_pair's_order": {"agree": 1, "disagree": 0}, "mean_difference": 2.35, "mean_absolute_difference_as_percent_of_the_mean_size": 5.5, "mean_absolute_difference_in_changes_between_members_as_percent_of_their_mean_size": 0.8}, "PBEsol against r²SCAN": {"on_each_member's_sign": {"agree": 2, "disagree": 0}, "on_each_pair's_order": {"agree": 1, "disagree": 0}, "mean_difference": 2.45, "mean_absolute_difference_as_percent_of_the_mean_size": 5.8, "mean_absolute_difference_in_changes_between_members_as_percent_of_their_mean_size": 0.8}}}, {"quantity": "the guest's mean stiffness against being moved alone, as a change in per cent from that of the atom that it replaces", "methods_and_checks": ["Each value is from VASP's force constants in that method, our T-matrix for one defect, and phono3py's Boltzmann equation, with our own sum over the three lowest branches. HSE06 and PBEsol take part of their force constants from r²SCAN, so the three aren't independent. Scattering by free carriers is left out, and for dopants that give them the measured added resistivity is typically four times r²SCAN's. For other impurities r²SCAN's is typically off by a factor of 1.6, either way. Both missed our pass mark of 1.5."], "members": [{"member": "Li", "note": "It's at 2a (0, 0, 0).", "r²SCAN": -73.0, "HSE06": -73.0, "PBEsol": -73.0}, {"member": "Na", "note": "It's at 2a (0, 0, 0).", "r²SCAN": -61.0, "HSE06": -62.0, "PBEsol": -62.0}], "agreement": {"margin": 2.0, "all methods": {"on_each_member's_sign": {"agree": 2, "disagree": 0}, "on_each_pair's_order": {"agree": 1, "disagree": 0}}, "HSE06 against r²SCAN": {"on_each_member's_sign": {"agree": 2, "disagree": 0}, "on_each_pair's_order": {"agree": 1, "disagree": 0}, "mean_difference": -0.5, "mean_absolute_difference_as_percent_of_the_mean_size": 0.7, "mean_absolute_difference_in_changes_between_members_as_percent_of_their_mean_size": 8.3}, "PBEsol against r²SCAN": {"on_each_member's_sign": {"agree": 2, "disagree": 0}, "on_each_pair's_order": {"agree": 1, "disagree": 0}, "mean_difference": -0.5, "mean_absolute_difference_as_percent_of_the_mean_size": 0.7, "mean_absolute_difference_in_changes_between_members_as_percent_of_their_mean_size": 8.3}}}]}